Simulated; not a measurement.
{"formula": "K2Mn2(SO4)3", "space_group": "P2_13", "property": "altermagnetism and spin splitting", "method": {"name": "r²SCAN+U (U = 1.7 eV on Mn)", "program": "dft", "known_error": "Its classing of a given order agreed with a second analysis for all 137 antiferromagnets in our tests, and r²SCAN overstated the largest splitting by 40% in the one metal that we set against photoemission (Yang et al., arXiv:2405.12575)."}, "notes": ["These values belong to the calculated collinear order, which may well not be the real one, and another order would have others.", "The remaining notes are on the crystal's structure and ground state.", "In our tests on oxides of divalent Mn or Ni, the gap in r²SCAN with a U was mostly too narrow, by up to 1.8 eV.", "r²SCAN+U can choose the wrong magnetic order, or give one to a crystal that really has none."], "caution": "Some of these results are doubtful; see the notes after them.", "values": {"is_altermagnet": true, "largest_spin_moment_within_a_sphere_μB": 4.31, "wave_type": "d", "mean_splitting_in_the_top_1_eV_of_filled_states_eV": 0.002, "mean_splitting_in_the_bottom_1_eV_of_empty_states_eV": 0.003, "largest_splitting_in_those_filled_states_eV": 0.014, "is_clearly_below_other_sorts_of_order": false, "best_other_order_less_best_altermagnet_meV_per_magnetic_atom": null}, "structure": {"cell": {"a": 10.145}, "sites": [["K", "4a", 0.0519, 0.0519, 0.0519], ["K", "4a", 0.8155, 0.8155, 0.8155], ["Mn", "4a", 0.333, 0.333, 0.333], ["Mn", "4a", 0.5912, 0.5912, 0.5912], ["S", "12b", 0.0152, 0.2225, 0.3761], ["O", "12b", -0.0008, 0.0854, 0.3276], ["O", "12b", 0.0031, 0.0639, 0.7434], ["O", "12b", 0.0348, 0.8147, 0.2247], ["O", "12b", 0.0926, 0.8455, 0.7486]], "relaxed_in": "r²SCAN+U (U = 1.7 eV on Mn)", "starting_structure": "a measured one from the Crystallography Open Database"}, "ground_state": {"method": "r²SCAN+U", "program": "dft", "energy_above_hull_meV_per_atom": 0, "magnetic_order": "antiferromagnetic", "kind_of_order_is_decided_in_this_method": false}, "notes_on_the_results": {"notes": ["In the calculated order, spins are parallel out to 4.54 Å, and opposed in 2/3 of the Mn1–Mn2 pairs at 5.01 Å and in 2/3 of the Mn2–Mn2 pairs at 6.29 Å. An element's sites are numbered as they come in the structure. The real crystal's pattern can be another.", "It is an altermagnet, of d-wave type. No translation or inversion takes one spin's atoms to the other's, but a twofold screw rotation does. So the two spins' bands are split, with a sign that changes across two surfaces through Γ. Of the orders that were searched, the best that isn't an altermagnet came out no higher than it. That compares the best order of each sort on the structure and k-points of the search's rougher runs, and so leaves out what each gains by relaxing. An order that alternates from cell to cell is no altermagnet. For each of the 7 distinct ways to double the cell, the one that is most like this order was also run, with no atom moved from this order's own relaxed structure. The lowest of those, which alternates across the (100) planes, lies within 0.5 meV per Mn of it, which is too close to rank.", "The splittings leave out spin–orbit coupling, and are between each band and the same band of the other spin at its k-point. A mean splitting is over a mesh of 251 k-points that is skewed to keep off the planes where symmetry allows no splitting. The largest splitting found in the top 1 eV of the filled states is 0.014 eV, between −0.38 and −0.37 eV from the valence top, at a point near k = (0.33, 0.33, 0). Bands are paired in order of energy, which understates a splitting where they cross. Here k is in the reciprocal axes of the conventional cell.", "The remaining notes are on the crystal's structure and ground state.", "The magnetic order is undecided, since the lowest states are too close to rank with confidence."]}, "run_times": {"this_property": ["r²SCAN+U single point with band energies (76 atoms, 54 k-points, bands at 125 k-points, spin-polarised): 15 min on 16 vCPUs (Intel Xeon).", "r²SCAN+U single point, 8 runs (spin-polarised): from 29 s (76 atoms, 16 k-points) to 2.0 min (152 atoms, 8 k-points) on 16 vCPUs, summing to 9.8 min.", "Together these used 6.5 vCPU-hours."]}}